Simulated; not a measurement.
{"formula": "MgCO3", "space_group": "R-3c", "property": "relaxed structure and ground state", "method": {"name": "vdW-DF-cx", "program": "VASP 6.6.1", "in_general": "The crystal is relaxed with density functional theory in VASP, a plane-wave PAW code, using vdW-DF-cx, a nonlocal van der Waals functional, with spin. DFT starts from a learned potential's guess (PET-MAD or PET-OMat) where that lies near the starting structure, and from the starting structure too where the guess goes far. A few collinear magnetic orders are tried wherever a moment survives, and the relaxation keeps the starting symmetry unless such an order lowers it. All this is at 0 K, for perfectly ordered crystals, without zero-point energy, spin–orbit coupling or a Hubbard U. VASP gives the energies, forces and stresses, and our own optimiser moves the atoms and the cell, with the stress corrected for the finite cutoff."}, "values": {"volume_Å3_per_atom": 9.4, "density_g_per_cm3": 2.98, "formation_energy_eV_per_atom": -2.144, "band_gap_eV": 5.06, "least_direct_gap_eV": 5.67, "magnetic_order": "none"}, "structure": {"cell": {"a": 4.664, "c": 14.967}, "sites": [["Mg", "6b", 0, 0, 0], ["C", "6a", 0, 0, 0.25], ["O", "18e", 0.2774, 0, 0.25]], "relaxed_in": "vdW-DF-cx", "starting_structure": "a measured one from the Crystallography Open Database", "before_relaxation": {"space_group": "R-3c", "cell": {"a": 4.635, "c": 15.019}, "sites": [["Mg", "6b", 0, 0, 0], ["C", "6a", 0, 0, 0.25], ["O", "18e", 0.2778, 0, 0.25]]}}, "measured": ["Measured at 297 K: a = 4.635 Å and c = 15.019 Å (Markgraf and Reeder, American Mineralogist 70, 590, 1985; COD 9000971). The relaxed volume is 0.9% larger. In the measured cell, the relaxed fractional coordinates put every atom within 0.01 Å of its measured place."], "notes_on_the_results": {"notes": ["Relaxed MgCO₃: space group R-3c, 10 atoms in the primitive cell, 9.40 Å³ per atom, 2.98 g/cm³", "Neighbours: Mg has 6 O at 2.11 Å [MgO₆ octahedron]. C has 3 O at 1.29 Å. O has 1 C at 1.29 Å and 2 Mg at 2.11 Å. The shortest Mg–Mg distance is 3.67 Å.", "Formation energy: −2.144 eV per atom, from hcp Mg (space group P6_3/mmc), graphite (space group P6_3/mmc) and O₂ molecules.", "Magnetism: no moments survive from a start with parallel spins.", "Band gap (vdW-DF-cx): 5.06 eV, indirect, from a point near k = (0.31, 0.31, 0) to a point near k = (0, 0, 1.02). The least direct gap is 5.67 eV, at a point near k = (0.02, 0.02, 0.67). Here k is in the reciprocal axes of the conventional cell."]}, "run_times": {"this_calculation": ["VASP, vdW-DF-cx single point, 2 runs (10 atoms): 27 s (245 k-points) and 30 s (4×4×4 k-mesh, spin-polarised, light settings) on 16 vCPUs (AMD EPYC).", "The learned potential PET-OMat, finite-difference Hessian to precondition DFT's relaxation, 2 runs (10 atoms): 10 to 13 s each on 4 vCPUs (AMD EPYC).", "VASP, vdW-DF-cx relaxation, 2 runs (10 atoms, 3 steps): 58 s (4×4×4 k-mesh) and 81 s (245 k-points) on 16 vCPUs (Intel Xeon).", "VASP, vdW-DF-cx single point with band energies (10 atoms, 108 k-points, bands at 132 k-points): 76 s on 16 vCPUs (Intel Xeon).", "Together these used 74 vCPU-minutes."]}}